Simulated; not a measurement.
{"formula": "LaAg3P2S8", "space_group": "C2/c", "property": "lattice thermal conductivity", "of": {"temperature_K": 300}, "method": {"name": "the phonons' Boltzmann equation with three-phonon, four-phonon and isotope scattering, and wave-like tunnelling between branches, on forces from r²SCAN", "program": "The DFT code, phono3py 4.13 and FourPhonon 1.3, with our own scripts for the force constants", "known_error": "In our tests near 300 K, some in PBEsol, crystals that were too anharmonic for this method or had imaginary modes came out at 0.3 to 4 times the measured value."}, "notes": ["The crystal is taken as perfectly ordered, and any mixing of its elements on one kind of site, as in a solid solution, would usually lower the conductivity, and greatly if their masses differ widely.", "An element's sites are numbered in the order in which the structure lists them.", "Wavevectors q are in the reciprocal axes of the conventional cell.", "The remaining notes are on the crystal's structure and ground state.", "r²SCAN puts Cu's and Ag's filled d levels too high, so such a compound's gap is typically 0.6 to 1.1 eV too narrow, and can close."], "caution": "Some of these results are doubtful; see the notes after them.", "values": {"conductivity_W_per_m_K": null}, "structure": {"cell": {"a": 16.995, "b": 9.477, "c": 9.63, "beta": 123.26}, "sites": [["Ag", "4e", 0, 0.0688, 0.25], ["Ag", "8f", 0.1488, 0.1105, 0.7663], ["La", "4e", 0, 0.4631, 0.25], ["P", "8f", 0.1003, 0.2504, 0.0679], ["S", "8f", 0.0402, 0.3131, 0.5756], ["S", "8f", 0.1256, 0.0516, 0.0173], ["S", "8f", 0.1391, 0.2494, 0.3094], ["S", "8f", 0.172, 0.3988, 0.0269]], "relaxed_in": "r²SCAN", "starting_structure": "a guess, made by putting other elements into another crystal's structure, and relaxing or resizing it with learned potentials"}, "ground_state": {"method": "r²SCAN", "program": "dft", "energy_above_hull_meV_per_atom": 12, "magnetic_order": "none"}, "notes_on_the_results": {"notes": ["The conductivity isn't settled, since at 300 K the calculated widths of its phonons are on average 8.3% of their frequencies, and we trust this perturbation theory only up to 8%. The fitted force constants give no imaginary phonon.", "The solution itself came to 0.51 W/(m K), as a mean over directions. That and the figures below may be far off, and count as no values. In our tests, crystals that were too anharmonic mostly came out at 0.4 to 0.9 times their measured conductivities, but CuI at 4 times. The force constants were fitted to the forces in 70 randomly displaced supercells, with Born charges found by perturbation theory with r²SCAN.", "By direction, the solution came to 0.47 W/(m K) along a, 0.53 along b and 0.63 along c, and its principal values are 0.38, 0.53 and 0.63. The lowest lies 4° from the normal to b and c.", "The heat capacity is 1.58 MJ/(m³ K). In displacements as large as classical thermal motion's, the cubic forces are 18% of the harmonic ones. The strongest bonds set that figure, which says little of a loosely held atom. Over all the modes, most of which carry little heat, the phonons' widths are on average 8.3% of their frequencies. Four-phonon collisions make 20% of the scattering of those that carry the heat.", "Half of the heat is carried by phonons below 22 cm⁻¹, and nine tenths below 66, in a spectrum that reaches 579 and whose widest gap runs from 411 to 513. Half is carried by free paths of over 15 nm, in modes that hold 0.32% of the heat capacity. Half is carried by phonons that are faster than 1.6 km/s, and half by those that live longer than 7.6 ps. These medians follow whichever modes still carry the heat, so more scattering can raise them.", "By frequency, in steps of 20 cm⁻¹ from zero, the shares of the heat are 45, 39, 5, 2, 1, 1, 1 and 1%, with 5% above 160. By branch, counted from the lowest at each wavevector, the first 6 carry 29, 32, 22, 1, 0 and 0%, and the other 78 together 15%.", "These are the 8 modes with the largest shares of the heat on this mesh of 210 wavevectors, each with its number of equivalent wavevectors, its frequency, speed and lifetime, and their joint share: branch 3 at q = (0, 1/7, 0), ×2, 19 cm⁻¹, 3.6 km/s, 23 ps, 7.1%; branch 2 at q = (1/3, 1/7, 0), ×4, 17 cm⁻¹, 2.1 km/s, 14 ps, 4.1%; branch 3 at q = (1/3, 0, 0), ×2, 27 cm⁻¹, 3.2 km/s, 8.0 ps, 3.4%; branch 2 at q = (1/3, 1/7, −1/5), ×4, 17 cm⁻¹, 1.8 km/s, 16 ps, 3.3%; branch 3 at q = (1/3, 0, −1/5), ×2, 27 cm⁻¹, 3.3 km/s, 7.2 ps, 3.2%; branch 2 at q = (0, 1/7, 0), ×2, 10 cm⁻¹, 2.0 km/s, 31 ps, 3.0%; branch 2 at q = (1/3, 0, 0), ×2, 12 cm⁻¹, 1.6 km/s, 26 ps, 2.8%; branch 2 at q = (0, 1/7, 1/5), ×4, 19 cm⁻¹, 1.9 km/s, 12 ps, 2.7%. The modes nearest Γ also stand for the longer waves that the mesh misses, so their shares, and those of the lowest frequencies, depend on the mesh. The four-phonon rates are sampled at random, so the lifetime and share of a mode that is scattered mostly that way can be far off.", "It would be 18% higher without four-phonon scattering, the same with one isotope of each element, and the same by relaxation times. Tunnelling between modes gives 40% of it, or 0.21 W/(m K), which is left out of the shares of the heat above. Our own correction for the longest sound waves, which phono3py's mesh samples poorly, gives 12% of the conductivity. In grains of 100 nm, whose walls scatter every phonon, it is 0.45 W/(m K), or 88% as much. That includes 0.21 W/(m K) of tunnelling, which was calculated again with the walls' scattering added to the modes' widths. Of the heat in those grains, tunnelling aside, half is carried below 25 cm⁻¹ and nine tenths below 85, and the lowest three branches carry 79%. With tunnelling, the conductivity within such a grain is 0.42 W/(m K) along a, 0.45 along b and 0.57 along c. Tunnelling isn't calculated again for the mean values without four-phonon scattering and with one isotope of each element, but is held at 0.21 W/(m K).", "By the fitted force constants, the lowest optical mode at Γ is 36 cm⁻¹, with 77% of its kinetic energy on Ag (42% on Ag2 and 35% on Ag1) and 19% on S; and the lowest mode of the waves that double the cell, at the zone-boundary point q = (1, 0, 0), is 18 cm⁻¹, moving the atoms mostly along b, with 46% of its kinetic energy on Ag (28% on Ag2 and 18% on Ag1), 28% on S and 19% on La. Under 40 cm⁻¹ the fit can be off by tens of cm⁻¹, and can hide a weak instability. A mode can be low because its atoms are heavy, so these shares needn't show which atom is held most loosely.", "At 300 K its phonons are strongly damped. Heat then also shifts their frequencies, which is left out, and can change the value by a third or more.", "A separate calculation of its harmonic spectrum, by frozen waves, found no imaginary mode at its own wavevectors."]}, "run_times": {"this_property": ["Drawing of randomly displaced supercells: 3 s on 4 vCPUs (Intel Xeon).", "r²SCAN single point, 74 runs: from 13 s (112 atoms, 2 k-points) to 4.2 min (140 atoms, 12 k-points) on 16 vCPUs, summing to 53 min.", "r²SCAN DFPT permittivity and Born charges with their ground state (28 atoms, 3×3×3 k-mesh, further k-points of its own for the field's response): 88 s on 16 vCPUs (Intel Xeon).", "phono3py and FourPhonon, phonon Boltzmann transport with three-phonon scattering and randomly sampled four-phonon processes, after a fit of force constants to given forces (28 atoms, 210 three-phonon q-points): 10 min on 16 vCPUs (AMD EPYC).", "Together these used 17 vCPU-hours."]}}